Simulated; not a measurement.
{"material": "amorphous La₂Si₂O₇", "defect": "interstitial Al", "method": "These results are calculated by density functional theory, in the hybrid HSE06 unless a key names another functional. The film is modelled by 6 periodic cells, with no surface, which were chosen from 8 for a low energy, a wide gap and few dangling bonds. First the learned potential PET-MAD-S 1.6 quenched them from the melt at about 70 K/ps, with springs to keep hot anions from pairing. r²SCAN then aged each by keeping whichever of over 100 local disturbances lowered it, and r²SCAN+rVV10 relaxed it to zero stress. Plain r²SCAN then relaxed its atoms once more. Each site is a random hollow of a cell. The film only relaxes about the defect, and isn't melted or annealed with it, so an impurity that was there during growth may be bonded otherwise. The search can move the defect by a bond or more, and to another place at each charge. Our plane-wave PAW DFT code relaxed each charge at fixed volume and spin, first in r²SCAN (500 eV) from distorted starts and from the neighbouring charges' structures, and then in HSE06 (450 eV) from the best of those, at Γ. Spin–orbit coupling and zero-point motion are left out. Charged cells have Kumagai and Oba's correction, and vertical levels that of Gake et al., both in our own code, with the film's dielectric constants from perturbation theory in r²SCAN, at Γ in one to three of its cells.", "known_error": "In our tests, mostly on vacancies, H and main-group guests in oxides and nitrides, a site's thermodynamic level in HSE06 moved by 0.05 eV in VASP at the same structures (root mean square), by 0.2 in a cell four times as large, and by 0.2 with 60% more starts, which moved a mean of six sites by 0.1. Most hardly moved, and a few by 1 eV or more. Those starts moved HSE06's vertical levels by 0.4 eV, and formation energies in both HSE06 and r²SCAN by 0.2, apart from two sites in Si₃N₄. Where we compared them, HSE06's gaps of such cells lay from about 1.5 eV under measured ones (SiO₂ and AlN) to about 1 over (Nb₂O₅), so whether a level near an edge is in a real film's gap isn't settled.", "check_against_measurements": "In HSE06, eleven vertical levels in amorphous oxides were 0.9 eV from measured absorption, photoemission and detrapping energies (root mean square), which misses our bar of 0.6, though an absorption also has the attraction that these leave out. The error in a change was 1.2 eV, against 2.1 for predicting none. HSE06's thermodynamic levels in two silicate glasses failed against redox potentials in melts: under 80% of pairs were in order, and changes were worse than predicting none. A melt compensates each charge and these cells don't, and the errors follow the defect's charge, by about 1 eV for each unit.", "definitions": "A level is the Fermi level at which two relaxed charges are equal in energy, whatever barrier lies between them. A vertical level keeps the atoms of its first charge, and has no attraction between electron and hole. Each method's edges are its own highest filled and lowest empty levels of the same cell with nothing added. They can be tail states, and they and the film's own traps can lie on the miscoordinated atoms that a fast quench leaves. U is the level at which a charge gains an electron less that at which it loses one. It is given only at sites where every carrier is on or beside the defect, and the spin on the Al changes in both steps with no bond between anions made or broken, so its mean needn't be the difference of the mean levels. A carrier counts as spread if under about half of it lies in a sphere of 15 atoms' volume. So small a cell can't hold a shallow, hydrogen-like state. A state with no unpaired electron is spin-restricted. Each method has its own state of each charge, which is the lowest that it found, except that one with a spread carrier has to be 0.7 eV lower to count, and one with a carrier trapped elsewhere 0.5 eV. Charges that weren't tried can be lower, as the film itself can trap further carriers. A bond is any contact within 0.45 Å of the covalent radii's sum that no third atom bridges at over 80°. Formation energies have the Fermi level at the method's own valence edge, and exchange atoms with fcc Al. They leave out what the glass itself gained, where undoing the defect shows a gain. If the Al held all the change, its formal valence would be the charge. An atom's spin or share is that in its Voronoi cell.", "charges_tried": ["+3", "+2", "+1"], "site": "4 of 6", "place_angstrom": [4.21, 5.81, 6.32], "the_host_cells_atoms_by_number_of_bonds_in_r2scan": {"La": {"7": 9, "8": 11}, "O": {"2": 6, "3": 37, "4": 27}, "Si": {"4": 20}}, "structure_before_relaxing_made_from_the_r2scan_host": {"lattice_angstrom": [[11.594, 0.433, 0.045], [0.423, 11.785, 0.27], [0.039, 0.266, 11.547]], "positions_angstrom": {"La1": [11.69, 1.93, 10.13], "La2": [5.4, 6.69, 3.81], "La3": [5.54, 3.78, 9.03], "La4": [1.68, 7.11, 2.46], "La5": [2.42, 5.55, 10.55], "La6": [10.77, 10.12, 4.49], "La7": [8.14, 5.8, 6.64], "La8": [7.86, 1.91, 0.59], "La9": [6.94, 9.87, 1.71], "La10": [2.31, 8.51, 5.87], "La11": [8.22, 9.17, 9.61], "La12": [11.23, 7.42, 8.13], "La13": [4.3, 11.31, -0.35], "La14": [8.88, 5.69, 10.52], "La15": [5.72, 9.76, 6.34], "La16": [11.24, 1.86, 6.17], "La17": [9.52, 6.13, 2.95], "La18": [7.69, 0.69, 6.08], "La19": [2.5, 3.75, 3.77], "La20": [3.79, 1.37, 6.9], "O21": [11.83, 5.57, 4.06], "O22": [1.17, 5.06, 8.59], "O23": [5.04, 6.18, 0.65], "O24": [7.42, 1.89, 9.53], "O25": [5.51, 12.78, 9.32], "O26": [6.96, 2.61, 4.5], "O27": [6.04, 2.8, 6.89], "O28": [5.96, 5.86, 8.06], "O29": [0.39, 9.15, 11.38], "O30": [3.55, 8.46, 3.29], "O31": [6.94, 7.68, 5.48], "O32": [5.33, 1.5, 0.43], "O33": [8.02, 8.3, 3.1], "O34": [1.81, 0.94, 11.66], "O35": [9.4, 1.95, 4.73], "O36": [0.67, 3.67, 10.91], "O37": [2.05, 1.39, 5.09], "O38": [5.17, 3.83, 1.8], "O39": [0.91, 8.43, 4.11], "O40": [6.08, 4.99, 5.26], "O41": [8.93, 7.01, 8.53], "O42": [1.37, 4.0, 6.07], "O43": [10.89, 7.77, 1.8], "O44": [10.59, 5.49, 6.58], "O45": [0.71, 11.15, 8.43], "O46": [10.34, 11.55, 6.72], "O47": [8.82, 4.54, 4.57], "O48": [3.11, 2.29, 1.72], "O49": [8.54, 3.02, 2.39], "O50": [0.53, 2.5, 1.81], "O51": [6.31, 8.57, 8.31], "O52": [4.29, 7.69, 7.0], "O53": [1.46, 4.9, 1.29], "O54": [5.73, 9.53, 3.85], "O55": [9.49, 2.04, 7.83], "O56": [4.49, 10.74, 1.95], "O57": [4.0, 3.8, 10.99], "O58": [3.32, 5.77, 3.69], "O59": [3.26, 3.56, 8.01], "O60": [9.45, 9.68, 0.51], "O61": [6.91, 4.52, 11.41], "O62": [11.02, 10.83, 2.35], "O63": [8.01, 4.22, 8.55], "O64": [0.96, 11.17, 5.2], "O65": [8.16, 10.04, 5.28], "O66": [7.0, 11.34, 10.95], "O67": [2.44, 0.51, 9.03], "O68": [9.53, 3.19, 10.31], "O69": [7.12, 7.39, 10.9], "O70": [3.52, 10.73, 4.56], "O71": [10.12, 7.74, 10.82], "O72": [5.87, 11.94, 6.24], "O73": [5.31, 8.88, 0.04], "O74": [7.66, 11.35, 8.43], "O75": [1.63, 0.33, 2.7], "O76": [1.45, 7.59, 9.46], "O77": [4.32, 2.97, 4.97], "O78": [2.56, 7.76, 11.76], "O79": [3.18, 10.48, 7.41], "O80": [0.26, 9.03, 6.87], "O81": [9.88, 0.77, 11.46], "O82": [1.09, 6.57, 6.18], "O83": [2.54, 9.91, 10.04], "O84": [10.27, 9.83, 8.85], "O85": [8.49, 11.58, 1.96], "O86": [7.05, 5.7, 2.22], "O87": [4.61, 7.21, 9.77], "O88": [10.37, 4.9, 1.03], "O89": [0.79, 2.45, 7.99], "O90": [9.53, 7.72, 5.08], "Si91": [0.27, 3.86, 0.87], "Si92": [10.62, 8.49, 0.39], "Si93": [7.01, 12.23, 9.6], "Si94": [9.93, 11.14, 1.26], "Si95": [1.67, 3.8, 7.73], "Si96": [8.14, 8.49, 4.73], "Si97": [11.13, 10.62, 7.77], "Si98": [1.75, 8.6, 10.66], "Si99": [2.35, 10.9, 8.71], "Si100": [4.25, 9.9, 3.3], "Si101": [8.48, 3.08, 3.99], "Si102": [5.8, 3.42, 5.39], "Si103": [5.27, 7.3, 8.23], "Si104": [6.13, 5.0, 1.11], "Si105": [5.52, 7.63, 11.11], "Si106": [1.83, 0.02, 4.26], "Si107": [8.7, 2.83, 8.96], "Si108": [11.91, 5.7, 5.68], "Si109": [1.73, 1.4, 1.53], "Si110": [4.41, 2.76, 0.8], "Al111": [4.21, 5.81, 6.32]}}, "gap_in_hse06_ev": 5.71, "gap_in_r2scan_ev": 4.49, "levels": [{"charges": "+3/+2", "above_valence_edge_in_hse06_ev": 4.13, "below_conduction_edge_in_hse06_ev": 1.58, "above_valence_edge_in_r2scan_ev": 3.25, "notes_on_hse06": ["Here a carrier lies mainly on the film's atoms beyond the defect's first neighbours at charge +2, in a trap that the film has anyway or that the defect made."]}, {"charges": "+2/+1", "above_valence_edge_in_hse06_ev": 4.03, "below_conduction_edge_in_hse06_ev": 1.68, "above_valence_edge_in_r2scan_ev": 2.9, "notes_on_hse06": ["Here a carrier lies mainly on the film's atoms beyond the defect's first neighbours at charge +2, in a trap that the film has anyway or that the defect made."]}, {"charges": "+3/+1", "above_valence_edge_in_hse06_ev": 4.08, "below_conduction_edge_in_hse06_ev": 1.63, "above_valence_edge_in_r2scan_ev": 3.08}], "vertical_levels": [{"from_charge": "+1", "to_charge": "+2", "above_valence_edge_in_hse06_ev": 1.42, "below_conduction_edge_in_hse06_ev": 4.29}], "states_in_hse06": [{"charge": "+3", "unpaired_electrons": 0, "lowest_of_the_charges_tried_at_fermi_levels": "below 4.08 eV", "formation_energy_in_r2scan_ev": -8.44, "correction_included_in_hse06_ev": 1.46, "bonds_of_the_added_Al": "O at 1.78, O at 1.81, O at 1.81, O at 1.83 Å", "unpaired_electrons_tried_in_either_method": [0], "starts": {"HSE06": 1, "r²SCAN": 10}, "largest_force_ev_per_angstrom": 0.041, "relaxed_positions_of_atoms_that_moved_over_0.15_angstrom": {"La2": [5.49, 6.88, 3.59], "La3": [5.8, 3.64, 9.21], "La4": [1.46, 7.17, 2.38], "La8": [8.04, 2.05, 0.74], "La9": [6.92, 10.04, 1.7], "La15": [5.56, 9.73, 6.26], "La18": [7.62, 0.58, 5.99], "O21": [11.78, 5.73, 4.0], "O24": [7.64, 1.84, 9.58], "O25": [5.64, 12.95, 9.37], "O28": [6.04, 5.74, 8.25], "O30": [3.49, 8.35, 3.09], "O32": [5.47, 1.55, 0.46], "O33": [7.79, 8.27, 3.01], "O35": [9.34, 2.15, 5.06], "O40": [5.75, 5.01, 5.57], "O42": [1.09, 3.95, 5.95], "O44": [10.49, 5.7, 6.53], "O47": [8.64, 4.72, 4.67], "O49": [8.71, 3.09, 2.59], "O51": [6.19, 8.49, 8.18], "O52": [4.22, 7.08, 7.04], "O53": [1.56, 4.88, 1.45], "O54": [5.58, 9.42, 3.82], "O55": [10.05, 2.12, 8.25], "O58": [3.43, 5.79, 4.58], "O59": [3.36, 4.25, 7.31], "O63": [8.16, 4.13, 8.53], "O65": [8.01, 10.09, 5.15], "O67": [2.71, 0.26, 8.85], "O68": [9.57, 3.33, 10.51], "O70": [3.39, 10.6, 4.49], "O79": [3.19, 10.07, 7.4], "O81": [10.02, 0.88, 11.54], "O89": [1.44, 2.4, 7.9], "O90": [9.47, 7.87, 4.92], "Si95": [1.72, 3.94, 7.53], "Si96": [8.04, 8.54, 4.62], "Si99": [2.42, 10.69, 8.66], "Si100": [4.14, 9.83, 3.2], "Si101": [8.48, 3.2, 4.16], "Si103": [5.28, 7.16, 8.33], "Si107": [8.92, 2.84, 9.11], "Al111": [4.09, 5.48, 6.2]}}, {"charge": "+2", "unpaired_electrons": 1, "carriers": "some trapped elsewhere in the film", "formation_energy_in_r2scan_ev": -5.18, "correction_included_in_hse06_ev": 0.75, "bonds_of_the_added_Al": "O at 1.79, O at 1.79, O at 1.82, O at 1.83 Å", "atoms_with_most_spin": [{"atom": "La15", "spin": 0.28, "from_the_added_atom_angstrom": 4.4, "bonds": "O at 2.23, O at 2.40, O at 2.52, O at 2.53, O at 2.67, O at 2.81, O at 2.99 Å"}, {"atom": "La10", "spin": 0.19, "from_the_added_atom_angstrom": 3.4, "bonds": "O at 2.21, O at 2.29, O at 2.43, O at 2.49, O at 2.72, O at 2.84, O at 3.01, O at 3.02 Å"}, {"atom": "La2", "spin": 0.18, "from_the_added_atom_angstrom": 3.3, "bonds": "O at 2.43, O at 2.48, O at 2.52, O at 2.53, O at 2.54, O at 2.82, O at 2.84, O at 2.89 Å"}], "other_minima": [{"uncorrected_energy_over_this_in_hse06_ev": 0.58, "unpaired_electrons": 1, "carriers": "on or beside the defect"}, {"uncorrected_energy_over_this_in_hse06_ev": 0.82, "unpaired_electrons": 1, "carriers": "on or beside the defect"}, {"uncorrected_energy_over_this_in_hse06_ev": 1.0, "unpaired_electrons": 1, "carriers": "on or beside the defect"}], "unpaired_electrons_tried_in_either_method": [1], "starts": {"HSE06": 4, "r²SCAN": 18}, "largest_force_ev_per_angstrom": 0.027, "relaxed_positions_of_atoms_that_moved_over_0.15_angstrom": {"La2": [5.4, 6.98, 3.64], "La3": [5.8, 3.6, 9.23], "La4": [1.46, 7.19, 2.36], "La8": [8.06, 2.06, 0.75], "La9": [6.94, 10.04, 1.7], "La10": [2.34, 8.35, 5.77], "La15": [5.55, 9.62, 6.25], "La18": [7.58, 0.52, 5.96], "O23": [5.13, 6.29, 0.84], "O24": [7.64, 1.83, 9.61], "O25": [5.64, 12.94, 9.37], "O28": [6.11, 5.72, 8.35], "O30": [3.48, 8.42, 2.98], "O32": [5.51, 1.61, 0.45], "O33": [7.83, 8.27, 3.0], "O34": [1.9, 1.02, 11.56], "O35": [9.32, 2.11, 5.07], "O40": [5.73, 5.0, 5.64], "O42": [1.07, 3.92, 5.96], "O44": [10.48, 5.68, 6.54], "O47": [8.66, 4.69, 4.71], "O49": [8.73, 3.08, 2.62], "O51": [6.16, 8.44, 8.24], "O52": [4.15, 6.94, 7.23], "O53": [1.55, 4.89, 1.43], "O54": [5.64, 9.5, 3.72], "O55": [10.05, 2.1, 8.27], "O58": [3.39, 5.78, 4.62], "O59": [3.34, 4.17, 7.32], "O63": [8.16, 4.11, 8.52], "O65": [8.08, 10.09, 5.1], "O67": [2.7, 0.25, 8.84], "O68": [9.56, 3.33, 10.51], "O70": [3.39, 10.64, 4.45], "O72": [5.74, 11.84, 6.22], "O79": [3.17, 10.04, 7.4], "O81": [10.04, 0.88, 11.54], "O86": [7.07, 5.61, 2.36], "O87": [4.61, 7.15, 9.94], "O89": [1.39, 2.37, 7.91], "O90": [9.51, 7.84, 4.9], "Si95": [1.7, 3.91, 7.53], "Si96": [8.08, 8.53, 4.6], "Si99": [2.41, 10.68, 8.65], "Si100": [4.15, 9.88, 3.17], "Si101": [8.47, 3.19, 4.18], "Si103": [5.28, 7.1, 8.42], "Si107": [8.92, 2.82, 9.12], "Al111": [4.06, 5.45, 6.24]}}, {"charge": "+1", "unpaired_electrons": 0, "carriers": "on or beside the defect", "lowest_of_the_charges_tried_at_fermi_levels": "above 4.08 eV", "formation_energy_in_r2scan_ev": -2.29, "correction_included_in_hse06_ev": 0.21, "bonds_of_the_added_Al": "O at 1.71, O at 1.74, O at 1.75, O at 1.84 Å", "other_minima": [{"uncorrected_energy_over_this_in_hse06_ev": -0.44, "unpaired_electrons": 0, "carriers": "some trapped elsewhere in the film"}], "unpaired_electrons_tried_in_either_method": [0, 2], "starts": {"HSE06": 2, "r²SCAN": 33}, "largest_force_ev_per_angstrom": 0.037, "relaxed_positions_of_atoms_that_moved_over_0.15_angstrom": {"La2": [5.17, 7.1, 3.08], "La4": [1.52, 7.23, 2.4], "La7": [8.51, 5.64, 6.65], "La8": [8.0, 1.9, 0.53], "La9": [6.97, 10.02, 1.81], "La13": [4.27, 11.48, -0.38], "La19": [2.54, 3.87, 3.68], "O23": [5.22, 5.9, 0.73], "O28": [5.55, 6.1, 7.87], "O29": [0.43, 9.07, 11.51], "O30": [3.35, 8.72, 2.88], "O31": [6.96, 7.47, 5.7], "O33": [7.81, 8.19, 3.21], "O35": [9.36, 1.76, 4.65], "O38": [5.37, 3.61, 1.85], "O41": [9.05, 6.93, 8.48], "O42": [1.56, 4.08, 6.07], "O43": [10.72, 7.74, 1.81], "O44": [10.78, 5.46, 6.61], "O47": [8.98, 4.39, 4.61], "O51": [6.18, 8.69, 8.42], "O52": [4.39, 7.43, 5.32], "O53": [1.36, 5.02, 1.19], "O54": [5.59, 9.57, 3.77], "O55": [9.26, 2.19, 7.59], "O56": [4.56, 10.96, 1.9], "O58": [3.31, 5.83, 3.2], "O61": [7.11, 4.4, 11.47], "O63": [7.85, 4.25, 8.59], "O65": [8.05, 9.86, 5.36], "O66": [6.87, 11.23, 10.9], "O68": [9.56, 3.14, 10.14], "O69": [7.27, 7.26, 10.86], "O73": [5.59, 8.47, 0.69], "O81": [10.04, 0.77, 11.51], "O86": [7.19, 5.58, 2.29], "O87": [4.71, 7.19, 10.06], "O90": [9.47, 7.55, 5.07], "Si96": [8.07, 8.33, 4.81], "Si100": [4.16, 10.07, 3.17], "Si103": [4.89, 7.62, 8.44], "Si104": [6.34, 4.77, 1.22], "Si105": [5.73, 7.43, 11.32], "Si108": [12.08, 5.73, 5.69], "Al111": [5.5, 6.44, 6.15]}}]}